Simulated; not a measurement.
{"formula": "TiMnRu2", "space_group": "P4/mmm", "property": "orbital make-up of the electronic states", "method": {"name": "r²SCAN, with Löwdin's projections of the states", "program": "our DFT code", "known_error": "In our tests on 61 crystals, our DFT code and VASP agreed within 0.05 eV on a centre and 1 point on a share nine times in ten, but another choice of orbitals often changes a share by 10 to 60% of itself, and typically moves a centre by 0.1 eV, or by 0.3 for an early metal's d and 0.7 for a metal's p."}, "notes": ["Our DFT code projects the states on free atoms' orbitals, made orthogonal by Löwdin's method, and our own script averages over energy, so counts and shares are approximate.", "A shell's centre is the mean energy of the middle 80% of its filled states, over all its element's atoms, and its marks are the means around their 10% and 90% points. Its count includes its share of the bonds, so a formally empty shell has one too.", "Energies are from the Fermi level, and states are counted down to −12 eV, or −17 for Ti 3d. A shell may have gaps between its marks, so its centre is a mean and needn't be a level. Weight in a distant band can pull a mark far out, and the centre too.", "Densities of states are of both spins, and are converged to about 5%, except beside narrow peaks and in dips. Those at the Fermi level are averaged over about 0.1 eV, so beside a steep edge they take in its tail.", "The rest of the states lies in shells that aren't named, such as most elements' outer s, or in no orbital, as between the atoms. Most metals' empty p shells aren't projected on, so their neighbours' counts and shares take in part of that weight.", "The remaining notes are on the crystal's structure and ground state.", "r²SCAN can give a metal moments that are too large, or that the real one lacks, and can choose the wrong order."], "values": {"filled_shells": {"Ti 3d": {"electrons_per_atom": 2.8, "centre_eV": -2.5, "lower_mark_eV": -4.3, "upper_mark_eV": -0.8}, "Mn 3d": {"electrons_per_atom": 5.5, "centre_eV": -2.75, "lower_mark_eV": -4.5, "upper_mark_eV": -0.8}, "Ru 4d": {"electrons_per_atom": 7.5, "centre_eV": -2.54, "lower_mark_eV": -4.4, "upper_mark_eV": -0.8}}, "states_at_the_fermi_level_per_eV_per_atom": 0.65, "mean_states_per_eV_per_atom_in_ranges_from_the_fermi_level": {"−1.5 to 0 eV": 1.11, "−0.3 to 0 eV": 0.67, "0 to 0.3 eV": 0.59, "0 to 1.5 eV": 0.54}, "shares_at_the_fermi_level_percent": {"Ru 4d": 54, "Mn 3d": 19, "Ti 3d": 11, "the rest": 15}, "states_at_the_fermi_level_per_eV_per_atom_of_its_element": {"Ti 3d": 0.29, "Mn 3d": 0.5, "Ru 4d": 0.7}}, "structure": {"cell": {"a": 3.05, "c": 6.028}, "sites": [["Ti", "1a", 0, 0, 0], ["Mn", "1b", 0, 0, 0.5], ["Ru", "2h", 0.5, 0.5, 0.2468]], "relaxed_in": "r²SCAN", "starting_structure": "a calculated one from the Alexandria database"}, "ground_state": {"method": "r²SCAN", "program": "our DFT code", "energy_above_hull_meV_per_atom": 31, "magnetic_order": "antiferromagnetic"}, "notes_on_the_results": {"notes": ["Within 1.5 eV of the Fermi level the density of states, per eV and atom and averaged over about 0.1 eV, is highest (1.69) at −1.40 eV. Within 1.5 eV of the Fermi level it is lowest (0.24) at +0.90 eV."]}, "run_times": {"this_property": ["Our DFT code, r²SCAN single point with density of states (16 atoms, 200 k-points, 1,500-point k-mesh for the density of states, spin-polarised): 96 s on 16 vCPUs (Intel Xeon)."]}}